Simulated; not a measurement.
{"formula": "Co2MnGe", "space_group": "Fm-3m", "property": "relaxed structure and ground state", "method": {"name": "r²SCAN", "program": "VASP 6.6.1", "in_general": "The crystal is relaxed with density functional theory in VASP, a plane-wave PAW code, using r²SCAN, a meta-GGA functional, with spin. DFT starts from a learned potential's guess (PET-MAD or PET-OMat) where that lies near the starting structure, and from the starting structure too where the guess goes far. A few collinear magnetic orders are tried wherever a moment survives, and the relaxation keeps the starting symmetry unless such an order lowers it. All this is at 0 K, for perfectly ordered crystals, without zero-point energy, spin–orbit coupling, a Hubbard U or long-range dispersion forces. VASP gives the energies, forces and stresses, and our own optimiser moves the atoms and the cell, with the stress corrected for the finite cutoff.", "caveats": ["In our tests r²SCAN made most magnetic metals' net moments too large, a few by over half. A weak moment can be several times too large, and even a large one may not be real.", "r²SCAN puts the magnetic metals Cr, Fe and Co too low in energy beside many of their compounds, so one that has been made can seem unstable, most of all where that element is among its competing phases. In our tests, the formation energies of CoSb, Co₂P, Zr₂Co, HfCo₂, FeGe, FeSi and Cr₃Si lay about 0.1 to 0.2 eV per atom above measured ones, but those of Pt's alloys with Cr or Fe (CrPt₃, FePt, FePt₃ and Fe₃Pt) lay about as far below."]}, "notes": ["r²SCAN puts the magnetic metals Cr, Fe and Co too low in energy beside many of their compounds, so one that has been made can seem unstable, most of all where that element is among its competing phases. In our tests, the formation energies of CoSb, Co₂P, Zr₂Co, HfCo₂, FeGe, FeSi and Cr₃Si lay about 0.1 to 0.2 eV per atom above measured ones, but those of Pt's alloys with Cr or Fe (CrPt₃, FePt, FePt₃ and Fe₃Pt) lay about as far below.", "In our tests r²SCAN made most magnetic metals' net moments too large, a few by over half. A weak moment can be several times too large, and even a large one may not be real."], "caution": "Some of these results are doubtful; see the notes after them.", "values": {"volume_Å3_per_atom": 11.48, "density_g_per_cm3": 8.87, "formation_energy_eV_per_atom": -0.273, "cohesive_energy_eV_per_atom": 4.4, "band_gap_eV": 0.0, "magnetic_order": "ferromagnetic", "net_spin_moment_μB_per_formula_unit": 5.02, "largest_atomic_spin_moment_μB": 3.17}, "structure": {"cell": {"a": 5.685}, "sites": [["Co", "8c", 0.25, 0.25, 0.25], ["Mn", "4a", 0, 0, 0], ["Ge", "4b", 0.5, 0.5, 0.5]], "relaxed_in": "r²SCAN", "starting_structure": "a calculated one from the Materials Project", "before_relaxation": {"space_group": "Fm-3m", "cell": {"a": 5.686}, "sites": [["Co", "8c", 0.25, 0.25, 0.25], ["Mn", "4a", 0, 0, 0], ["Ge", "4b", 0.5, 0.5, 0.5]]}}, "notes_on_the_results": {"notes": ["Relaxed Co₂MnGe: space group Fm-3m, 4 atoms in the primitive cell, 11.48 Å³ per atom, 8.87 g/cm³", "Neighbours: Co has 4 Ge at 2.46 Å, 4 Mn at 2.46 Å and 6 Co at 2.84 Å. Mn has 8 Co at 2.46 Å and 6 Ge at 2.84 Å. Ge has 8 Co at 2.46 Å and 6 Mn at 2.84 Å.", "Formation energy: −0.273 eV per atom, from ferromagnetic fcc Co (space group Fm-3m, lower in r²SCAN than its usual form), antiferromagnetic δ-Mn (space group Im-3m, lower in r²SCAN than its usual form) and Ge (space group Fd-3m).", "Cohesive energy: 4.40 eV per atom, from free atoms. The elements' own are Co 4.70, Mn 3.23, Ge 3.87. These all leave out spin–orbit coupling, which usually lowers a free atom's energy more than a bound one's, and so would probably lower the crystal's cohesive energy by up to about 0.08 eV per atom.", "Magnetism: ferromagnetic, with a net moment of 5.02 μB per formula unit (μ₀M = 1.274 T). The moments within atomic spheres, whose radii are about 0.4 of each atom's shortest bond and so grow with it, are Co 1.04, Mn 3.17, Ge −0.05 μB.", "This is the lowest state found from eight collinear starts. On the structure relaxed from parallel spins, rougher runs with fewer k-points give the states these energies in meV per Co or Mn atom, by the share of pairs that are opposed: parallel, 0; 1/4 of Co–Mn at 2.46 Å and 1/3 of Co–Co at 2.84 Å, +127; 1/4 of Co–Mn at 2.46 Å and half of Co–Co at 2.84 Å (1.3 μB on Co), +159. With each relaxed and with the full k-points, the best other state of short period lies 150 meV per Co or Mn atom higher. An order that turns over less often, as with two layers up and two down, or unevenly, as with one spin in four, lies closer to parallel spins, at +127 meV per Co or Mn atom in the rougher runs, but isn't counted as the best other state. The list leaves out further states, from +189 up.", "By our own fit to the orders' energies, the couplings compete. So a non-collinear order, which this search leaves out, may be lower.", "Band gap (r²SCAN): none, so it is a metal. The density of states at the Fermi level, averaged over about 0.1 eV, is 0.31 per eV per atom. Its spin polarisation is 81%, in favour of the majority spin. It isn't a half-metal: the minority spin has a gap of 1.33 eV, but the Fermi level lies 0.12 eV below it."], "on_the_method": {"caveats": ["By our own fit to the orders' energies, the couplings compete. So a non-collinear order, which this search leaves out, may be lower."]}}, "run_times": {"this_calculation": ["VASP, r²SCAN single point, 8 runs (spin-polarised, light settings): from 44 s (4 atoms, 5×5×5 k-mesh) to 72 min (8 atoms, 256 k-points) on 4 vCPUs (AMD EPYC), summing to 1.8 h.", "VASP, r²SCAN single point, 2 runs (spin-polarised): 8.6 min (8 atoms, 500 k-points) and 15 min (16 atoms, 128 k-points, light settings) on 16 vCPUs (AMD EPYC).", "The learned potential PET-OMat, finite-difference Hessian to precondition DFT's relaxation, 5 runs: from 10 s (4 atoms) to 12 s (8 atoms) on 4 vCPUs (AMD EPYC), summing to 55 s.", "VASP, r²SCAN relaxation (4 atoms, 432 k-points, spin-polarised, 2 steps): 2.0 min on 4 vCPUs (Intel Xeon).", "VASP, r²SCAN relaxation, 4 runs (spin-polarised): from 3.0 min (4 atoms, 13×13×13 k-mesh, 2 steps) to 18 min (8 atoms, 216 k-points, 4 steps) on 16 vCPUs (AMD EPYC), summing to 51 min.", "VASP, r²SCAN single point with band energies (4 atoms, 13×13×13 k-mesh, bands at 107 k-points, spin-polarised): 3.5 min on 16 vCPUs (AMD EPYC).", "Together these used 28 vCPU-hours."]}}